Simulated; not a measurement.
{"formula": "HfTi5Mn4", "space_group": "P4/mmm", "property": "plasma frequency and Fermi velocity", "method": {"name": "r²SCAN", "program": "The DFT code and BoltzTraP2 26.3.1", "known_error": "In our tests on 28 metals, its plasma frequencies missed the measured ones by 13% in the median and were mostly too high, most of all in the magnets Fe and FeSn, at 1.7 and 2.6 times the measured."}, "notes": ["BoltzTraP2 interpolated the bands from 904 irreducible k-points. The sums over the Fermi surface are at 300 K, without spin–orbit coupling. The plasma frequency is Drude's, unscreened. All electrons are taken to have one mean free path λ, which isn't calculated. Correlations that make electrons heavier are left out.", "These are the figures of the magnetic order that is given, and can change much with that order.", "The remaining notes are on the crystal's structure and ground state.", "r²SCAN can give a metal moments that are too large, or that the real one lacks, and can choose the wrong order."], "caution": "The crystal's structure or ground state is in some doubt; see the notes after the results.", "structure": {"cell": {"a": 3.041, "c": 16.152}, "sites": [["Hf", "1a", 0, 0, 0], ["Ti", "1d", 0.5, 0.5, 0.5], ["Ti", "2h", 0.5, 0.5, 0.1314], ["Ti", "2h", 0.5, 0.5, 0.3098], ["Mn", "2g", 0, 0, 0.2191], ["Mn", "2g", 0, 0, 0.4069]], "relaxed_in": "r²SCAN", "starting_structure": "a calculated one from the Alexandria database"}, "values": {"plasma_frequency_eV": 3.88, "rms_fermi_velocity_1e5_m_per_s": 2.89, "resistivity_times_mean_free_path_1e-16_ohm_m2": 10.0, "lowest_plasma_frequency_eV": 2.13, "highest_plasma_frequency_eV": 4.5, "resistivity_times_mean_free_path_along_best_axis_1e-16_ohm_m2": 7.46, "resistivity_times_mean_free_path_along_worst_axis_1e-16_ohm_m2": 31.8, "spin_polarisation_of_current_percent": -23}, "ground_state": {"method": "r²SCAN", "program": "dft", "energy_above_hull_meV_per_atom": 44, "magnetic_order": "ferrimagnetic", "kind_of_order_is_decided_in_this_method": false}, "notes_on_the_results": {"notes": ["The plasma frequency is 4.50 eV in the ab plane and 2.13 along c, with a root mean square of 3.88.", "The resistivity times λ is 7.46 × 10⁻¹⁶ Ω m² in the ab plane and 31.8 along c, with a harmonic mean of 10.0.", "The mean plasma frequency is 2.41 eV for the majority spin and 3.04 eV for the minority spin, which add in squares. In these sums the two spins have 0.28 and 0.75 states per eV and atom, with root-mean-square velocities of 3.44 and 2.65 × 10⁵ m/s. With one relaxation time, the current's spin polarisation is 23%, in favour of the minority spin.", "The remaining notes are on the crystal's structure and ground state.", "The magnetic order is undecided, since the lowest states are too close to rank with confidence."]}, "run_times": {"this_property": ["r²SCAN single point with band energies, 8 runs (10 atoms, 576 k-points, spin-polarised): from 14 s (bands at 63 k-points) to 52 s (bands at 320 k-points) on 16 vCPUs, summing to 4.2 min.", "BoltzTraP2, band interpolation and Boltzmann transport, 4 runs (10 atoms): from 8 s (23 bands, 63 irreducible k-points) to 19 s (25 bands, 904 irreducible k-points) on 4 vCPUs (AMD EPYC), summing to 48 s.", "Together these used 70 vCPU-minutes."]}}